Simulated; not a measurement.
{"formula": "Cu3SbSe4", "space_group": "I-42m", "property": "relaxed structure and ground state", "method": {"name": "MS2", "program": "VASP 6.6.1", "in_general": "The crystal is relaxed with density functional theory in VASP, a plane-wave PAW code, using MS2, a meta-GGA functional, with spin. DFT starts from a learned potential's guess (PET-MAD or PET-OMat) where that lies near the starting structure, and from the starting structure too where the guess goes far. A few collinear magnetic orders are tried wherever a moment survives, and the relaxation keeps the starting symmetry unless such an order lowers it. All this is at 0 K, for perfectly ordered crystals, without zero-point energy, spin–orbit coupling, a Hubbard U or long-range dispersion forces. VASP gives the energies, forces and stresses, and our own optimiser moves the atoms and the cell, with the stress corrected for the finite cutoff. In our tests, runs on one structure settled in states up to 0.17 eV per atom apart, and volumes were up to 8% too small."}, "values": {"volume_Å3_per_atom": 22.36, "density_g_per_cm3": 5.83, "formation_energy_eV_per_atom": -0.109, "band_gap_eV": 0.0, "magnetic_order": "none"}, "structure": {"cell": {"a": 5.646, "c": 11.222}, "sites": [["Cu", "2a", 0, 0, 0], ["Cu", "4d", 0, 0.5, 0.25], ["Sb", "2b", 0, 0, 0.5], ["Se", "8i", 0.2336, 0.2336, 0.134]], "relaxed_in": "MS2", "starting_structure": "a measured one from the Crystallography Open Database", "before_relaxation": {"space_group": "I-42m", "cell": {"a": 5.661, "c": 11.28}, "sites": [["Cu", "2a", 0, 0, 0], ["Cu", "4d", 0, 0.5, 0.25], ["Sb", "2b", 0, 0, 0.5], ["Se", "8i", 0.2421, 0.2421, 0.1313]]}}, "measured": ["Measured at an unlisted temperature: a = 5.661 Å and c = 11.280 Å (Zeitschrift für Kristallographie 209, 685, 1994; COD 8104120). The relaxed volume is 1.0% smaller. In the measured cell, the relaxed fractional coordinates put every atom within 0.08 Å of its measured place."], "notes_on_the_results": {"notes": ["Relaxed Cu₃SbSe₄: space group I-42m, 8 atoms in the primitive cell, 22.36 Å³ per atom, 5.83 g/cm³", "Neighbours: Cu1 has 4 Se at 2.40 Å [CuSe₄ tetrahedron, angles 102 to 113°]. Cu2 has 4 Se at 2.39 Å [CuSe₄ tetrahedron, angles 107 to 114°]. Sb has 4 Se at 2.60 Å [SbSe₄ tetrahedron]. Se has 3 Cu (2 at 2.39 and 1 at 2.40 Å) and 1 Sb at 2.60 Å. The shortest Cu–Cu distance is 3.98 Å and Cu–Sb 3.98 Å.", "Formation energy: −0.109 eV per atom, from fcc Cu (space group Fm-3m), rhombohedral Sb (space group R-3m) and trigonal Se (space group P3_121).", "Magnetism: no moments. No lower state came from starting with parallel spins.", "Band gap (MS2): none, as the valence and conduction bands overlap, by at least 0.50 eV. The density of states at the Fermi level, averaged over about 0.1 eV, is 0.23 per eV per atom."]}, "run_times": {"this_calculation": ["VASP, MS2 single point, 4 runs (8 atoms): from 2.3 min (147 k-points, light settings) to 5.0 min (245 k-points) on 4 vCPUs (AMD EPYC), summing to 14 min.", "The learned potential PET-OMat, finite-difference Hessian to precondition DFT's relaxation, 2 runs (8 atoms): 7 to 14 s each on 4 vCPUs.", "VASP, MS2 relaxation, 2 runs (8 atoms, 3 steps): 6.3 min (147 k-points) and 8.2 min (245 k-points) on 16 vCPUs (AMD EPYC).", "VASP, MS2 single point with band energies (8 atoms, 245 k-points, bands at 322 k-points): 14 min on 16 vCPUs (AMD EPYC).", "Together these used 8.5 vCPU-hours."]}}